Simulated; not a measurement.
{"formula": "InVTe2O8", "space_group": "P2_1/c", "property": "band gap under pressure", "method": {"name": "r²SCAN+rVV10, from cells of slightly less and more volume with the shape and atoms relaxed, at 0 K", "program": "dft", "known_error": "In our tests of r²SCAN on nine mostly stiff crystals without moments, the gap's dE/d ln V was on average 1.0 eV from the measured one and its dE/dP 7 meV per GPa, though a soft crystal's error per GPa can be many times that."}, "notes": ["Its molecules, chains or layers are only weakly bound to one another, so the modulus, and any slope per GPa, is rough.", "The slopes leave out spin–orbit coupling, which can change them.", "The remaining notes are on the crystal's structure and ground state.", "In our tests on thirteen oxides of pentavalent V, the gap in r²SCAN was from 13% narrower than the measured one to 30% wider, and more often wider."], "structure": {"cell": {"a": 7.831, "b": 5.122, "c": 17.894, "beta": 112.01}, "sites": [["In", "4e", 0.0231, 0.2216, 0.1748], ["V", "4e", 0.2879, 0.2029, 0.4265], ["Te", "4e", 0.2049, 0.6505, 0.0669], ["Te", "4e", 0.3525, 0.7359, 0.2796], ["O", "4e", 0.0323, 0.1096, 0.5678], ["O", "4e", 0.0985, 0.1075, 0.904], ["O", "4e", 0.1173, 0.5639, 0.2516], ["O", "4e", 0.2426, 0.5687, 0.8597], ["O", "4e", 0.274, 0.0302, 0.2143], ["O", "4e", 0.3443, 0.0845, 0.5284], ["O", "4e", 0.3592, 0.5587, 0.176], ["O", "4e", 0.4524, 0.1257, 0.9169]], "relaxed_in": "r²SCAN+rVV10", "starting_structure": "a measured one from the Crystallography Open Database"}, "values": {"gap_slope_with_pressure_meV_per_GPa": -79.3, "gap_slope_with_log_volume_eV": 3.75, "least_direct_gap_slope_with_log_volume_eV": 3.67, "hydrostatic_bulk_modulus_GPa": 47.3}, "ground_state": {"method": "r²SCAN+rVV10", "program": "dft", "energy_above_hull_meV_per_atom": 0, "band_gap_eV": 3.08, "band_gap_with_spin_orbit_eV": 3.08, "magnetic_order": "none"}, "notes_on_the_results": {"notes": ["With 2% less and more volume (steps of 0.02 in ln V), and the shape and atoms relaxed, the pressure changes by +1.02 and −0.87 GPa, which is a bulk modulus of 47.3 GPa. Each 1% of volume changes a by 0.48%, b by 0.25% and c by 0.20%, and the angles too.", "The r²SCAN+rVV10 gap changes by −78 meV when squeezed and by +72 meV when stretched, so dE/d ln V is 3.75 eV and dE/dP is −79.3 meV per GPa.", "The least direct gap changes by −76 meV when squeezed and by +71 meV when stretched, so its dE/d ln V is 3.67 eV and its dE/dP is −77.6 meV per GPa."]}, "run_times": {"this_property": ["r²SCAN+rVV10 relaxation in a fixed cell, 9 runs (48 atoms, 60 k-points): from 24 s (1 step) to 1.7 min (9 steps) on 16 vCPUs (AMD EPYC), summing to 11 min.", "r²SCAN+rVV10 single point with band energies, 3 runs (48 atoms): from 24 s (18 k-points, bands at 39 k-points) to 24 s (12 k-points, bands at 36 k-points) on 16 vCPUs (AMD EPYC), summing to 72 s.", "Together these used 3.4 vCPU-hours."]}}